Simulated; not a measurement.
{"material": "amorphous Ni₇₈P₁₄W₈", "nominal_atomic_percent": {"Ni": 78, "P": 14, "W": 8}, "how_its_cells_were_made": "The learned potential PET-MAD-S 1.6 cooled 6 melts of about 100 atoms (starting temperature 1700 to 2300 K) at 19 to 26 K/ps, with its pressure corrected to DFT's, to 45% of their starting temperature, and then to 300 K in a few ps. VASP, in r²SCAN at one k-point, with collinear spin from a ferromagnetic start, then relaxed each glass's atoms and volume at 0 K. So fast a quench leaves more disorder than a real glass has, and the composition may really crystallise or unmix.", "cell": "Number 3 of 6. One cell's values scatter about the glass's.", "atoms_in_the_cell": {"Ni": 78, "P": 14, "W": 8}, "structure": {"method": "A learned potential's quench, relaxed in r²SCAN by VASP.", "cubic_cell_side_angstrom": 10.367, "positions_angstrom": {"Ni": [[8.56, 6.94, 9.0], [5.8, 3.28, 5.54], [6.23, 5.6, 3.55], [2.07, 8.69, 3.91], [0.79, 10.25, 8.06], [3.22, 6.35, 8.43], [9.89, 6.34, 4.99], [0.59, 9.73, 5.66], [3.26, 6.74, 5.87], [5.09, 2.49, 3.25], [7.85, 10.27, 0.28], [7.19, 1.55, 2.02], [1.81, 6.18, 3.89], [4.13, 4.87, 4.44], [5.4, 0.79, 9.23], [9.6, 0.52, 2.12], [2.08, 4.4, 5.7], [9.18, 9.23, 8.94], [5.72, 6.33, 1.14], [8.1, 4.44, 4.78], [9.86, 1.39, 6.7], [3.71, 7.19, 0.24], [1.16, 2.19, 2.38], [6.92, 2.46, 10.12], [2.01, 4.23, 8.25], [3.66, 8.78, 2.03], [5.4, 0.06, 2.59], [8.09, 7.26, 3.33], [1.57, 3.23, 0.09], [3.45, 0.63, 0.58], [9.1, 0.24, 4.47], [4.36, 8.61, 8.78], [4.35, 9.06, 4.42], [9.88, 8.74, 0.83], [1.13, 1.94, 4.88], [9.86, 7.93, 7.01], [8.38, 1.18, 8.63], [4.41, 1.79, 7.03], [9.78, 6.28, 0.64], [3.44, 2.56, 5.03], [1.12, 6.14, 7.1], [3.12, 0.68, 3.3], [2.28, 9.08, 9.92], [5.02, 9.46, 6.7], [3.41, 2.97, 1.61], [10.25, 5.12, 8.91], [1.94, 2.1, 7.21], [5.18, 0.81, 4.95], [3.26, 0.22, 8.25], [0.12, 0.56, 10.27], [3.79, 2.76, 9.22], [5.73, 3.96, 1.34], [1.52, 9.94, 1.66], [6.19, 7.18, 9.24], [6.08, 3.05, 8.03], [8.02, 3.08, 6.75], [8.54, 9.81, 6.68], [7.98, 4.29, 8.85], [9.54, 3.88, 0.45], [6.43, 5.29, 6.92], [2.24, 8.46, 7.36], [6.86, 9.45, 8.61], [5.42, 4.93, 9.31], [7.76, 9.53, 2.58], [9.07, 2.91, 2.69], [5.55, 7.13, 5.28], [8.8, 5.7, 7.01], [0.22, 4.15, 4.12], [1.78, 5.64, 10.29], [8.09, 5.15, 2.06], [10.31, 2.61, 8.79], [5.87, 7.98, 2.83], [10.1, 8.58, 3.29], [0.99, 4.72, 1.95], [7.2, 7.8, 6.98], [7.65, 7.81, 0.85], [3.46, 5.5, 2.09], [7.35, 1.78, 4.44]], "P": [[5.01, 6.98, 7.38], [8.89, 1.89, 0.54], [1.89, 1.39, 9.39], [3.66, 4.62, 0.09], [9.33, 2.49, 4.9], [7.66, 6.54, 5.29], [2.38, 3.76, 3.47], [10.04, 6.27, 2.82], [0.88, 0.23, 3.59], [5.24, 1.7, 1.01], [1.18, 7.64, 5.56], [6.93, 3.57, 3.15], [7.48, 5.64, 0.05], [3.97, 7.03, 3.62]], "W": [[10.36, 3.9, 6.73], [6.92, 9.35, 4.8], [2.88, 0.21, 5.79], [0.62, 7.58, 9.18], [6.72, 0.98, 6.88], [5.58, 9.08, 0.48], [1.56, 7.48, 1.57], [4.13, 4.3, 7.03]]}}, "density": {"method": "The volume that VASP's r²SCAN gave after the learned potential's quench.", "known_error": "Against 31 measured amorphous metals it was 3% high on average, and its root-mean-square error in a change was 9%.", "g_per_cm3": 9.66}}